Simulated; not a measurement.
{"formula": "BiNbO4", "space_group": "P-1", "property": "band gap's change with temperature", "method": {"name": "the non-adiabatic theory of Allen, Heine and Cardona, with r²SCAN's electrons and harmonic phonons from displaced atoms in a supercell", "program": "VASP 6.6.1, with our DFT code for the Born charges and the electronic permittivity; UPET 0.3.1 for the learned potentials; phonopy 4.13.0 to test the phonons; and our own scripts for the force constants, the longest polar waves and Fröhlich's estimate", "known_error": "In our tests on tetrahedral group IV, III–V and II–VI semiconductors, 12 slopes near 300 K were typically 12% off measurement, mostly too gentle, and 15 zero-point shifts 40% off (most against the values in Miglio et al., arXiv:2011.12765), mostly too large in size, but other crystals may err far more: in LiH the method missed nearly all of the gap's measured fall from 0 to 300 K."}, "notes": ["The phonons were calculated in one supercell, of 96 atoms and with one wave vector for its electrons, and interpolated to a mesh of 14×12×10, with a correction for longer polar waves.", "A broadening of the levels by 20 meV leaves the polar phonons' part of the slope unsure by about 20%, and usually too steep.", "With Bi, spin–orbit coupling can change an edge and its shift.", "Each shift, and each change of the cell, is from the static crystal, whose atoms are at rest. A band edge's shift is positive upward in energy. The edges' wave vectors are the ground state's, and a real or warm crystal may order its valleys otherwise. Excitons, spin–orbit coupling and the phonons' anharmonicity are left out.", "Fröhlich's binding, αħω, is what the field of the polar phonons alone would give a carrier at its band edge, and is only for comparison. Its mass is the square of the mean of √m over directions and over the edge's bands, a polar phonon's energy from the edge.", "A band edge's k is in the reciprocal vectors of the cell that is given.", "The remaining notes are on the crystal's structure and ground state.", "A real form can lie above another if it is made at high pressure or temperature. DFT can also misrank two forms, as r²SCAN puts rutile above anatase, and hcp Co above bcc.", "With spin–orbit coupling a gap in r²SCAN is usually too narrow, so it needn't be nearer the real one than the gap without."], "caution": "Some of these results are doubtful; see the notes after them.", "values": {"slope_at_300_K_meV_per_K": null, "zero_point_shift_meV": null, "shift_at_300_K_meV": null}, "structure": {"cell": {"a": 5.543, "b": 7.651, "c": 7.973, "alpha": 77.79, "beta": 89.74, "gamma": 92.86}, "sites": [["Bi", "2i", 0.2169, 0.1667, 0.1264], ["Bi", "2i", 0.2651, 0.1219, 0.6282], ["Nb", "2i", 0.255, 0.6747, 0.1779], ["Nb", "2i", 0.2768, 0.6554, 0.6783], ["O", "2i", 0.0386, 0.8442, 0.6472], ["O", "2i", 0.0626, 0.4534, 0.7177], ["O", "2i", 0.0586, 0.894, 0.1765], ["O", "2i", 0.2011, 0.6704, 0.9515], ["O", "2i", 0.3434, 0.6808, 0.4472], ["O", "2i", 0.4209, 0.448, 0.2286], ["O", "2i", 0.4599, 0.1701, 0.8612], ["O", "2i", 0.4943, 0.104, 0.3219]], "relaxed_in": "r²SCAN", "starting_structure": "a measured one from the Crystallography Open Database"}, "ground_state": {"method": "r²SCAN", "program": "our DFT code", "energy_above_hull_meV_per_atom": 8, "band_gap_eV": 3.05, "band_gap_with_spin_orbit_eV": 2.94, "magnetic_order": "none"}, "notes_on_the_results": {"notes": ["No value is given.", "In r²SCAN a phonon branch is imaginary or nearly so between the wave vectors that were calculated.", "Either the crystal is close to a distortion or the interpolation fails, and harmonic averages can't be trusted.", "The run's numbers follow all the same, and may be far off.", "Relaxed again for the vibrations, in the same cell, the atoms move by up to 0.01 Å.", "At a fixed lattice, zero-point motion moves the valence edge (at the zone-boundary point k = (0, 0.5, 0)) by +217 meV and the conduction edge (at Γ) by −205, and so the gap by −422.", "At 300 K these are +269, −263 and −532 meV.", "For comparison, the long-range field of polar phonons alone would bind a hole by 217 meV (α = 3.3, with ⟨√m⟩² = 2.1 electron masses), and an electron by 174 meV (α = 2.6, with ⟨√m⟩² = 1.4 electron masses).", "That is Fröhlich's αħω, with ε∞ = 5.7, ε₀ = 45.2 and a mean polar phonon of 66 meV.", "The phonons' mean energy is 40 meV.", "The atoms' root mean square displacements along one axis at 0 and 300 K are, in pm: O 6.0 and 9.7; Nb 3.2 and 6.9; Bi 3.3 and 8.9.", "The crystal distorts, or has imaginary modes at rest or under a slight strain, in the learned potential PET-OMAD, which relaxes the structure in place of DFT.", "The thermal expansion is left out, since in the learned potential PET-MAD, which relaxes the structure in place of DFT, the crystal's phonons, averaged over its pulls and pushes, have an imaginary mode of 57i cm⁻¹.", "It may be unstable, or turn so under a slight strain, but a potential can also invent such a mode.", "Without the expansion there are no totals.", "At a fixed lattice, the gap changes by −0.634 meV/K near 300 K.", "None of these shifts is settled.", "Halving that mesh moves the shifts at 0 and 300 K by 11 and 5 meV, and the slope by 0.01 meV/K.", "Some phonons come out imaginary or next to zero from the interpolation, and the imaginary ones are left out.", "In a first supercell, of 48 atoms, a phonon branch came out imaginary or nearly so between the calculated wave vectors, so the run was repeated in one of 96 atoms, whose result this is.", "In VASP's runs for the vibrations, the gap between the wave vectors of the ground state's edges is 3.04 eV before any shift.", "The remaining notes are on the crystal's structure and ground state.", "The crystal lies 8 meV per atom above another structure of this formula, a measured one (COD 1532718) in space group Pnna.", "Without spin–orbit coupling, a wide gap in r²SCAN of an oxide of Bi is typically within about 10% of the measured edge of absorption."]}, "run_times": {"this_property": ["Our DFT code, r²SCAN single point (24 atoms, 30 k-points): 16 s on 4 vCPUs (AMD EPYC).", "Our DFT code, r²SCAN DFPT permittivity and Born charges with their ground state (24 atoms, 30 k-points, further k-points of its own for the field's response): 32 s on 16 vCPUs (AMD EPYC).", "The learned potential PET-OMAD, relaxation, and quasi-harmonic phonons in supercells (24-atom unit cell): 5.3 min on 16 vCPUs (AMD EPYC).", "The learned potential PET-MAD, relaxation, and quasi-harmonic phonons in supercells (24-atom unit cell): 4.6 min on 16 vCPUs (Intel Xeon).", "Our DFT code, r²SCAN single point with band energies (24 atoms, 30 k-points, bands at 1 k-point): 15 s on 4 vCPUs (AMD EPYC)."]}}